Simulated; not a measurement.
{"formula": "LaMnRu", "space_group": "Imma", "property": "orbital make-up of the electronic states", "method": {"name": "r²SCAN, with Löwdin's projections of the states", "program": "our DFT code", "known_error": "In our tests on 61 crystals, our DFT code and VASP agreed within 0.05 eV on a centre and 1 point on a share nine times in ten, but another choice of orbitals often changes a share by 10 to 60% of itself, and typically moves a centre by 0.1 eV, or by 0.3 for an early metal's d and 0.7 for a metal's p."}, "notes": ["Our DFT code projects the states on free atoms' orbitals, made orthogonal by Löwdin's method, and our own script averages over energy, so counts and shares are approximate.", "A shell's centre is the mean energy of the middle 80% of its filled states, over all its element's atoms, and its marks are the means around their 10% and 90% points. Its count includes its share of the bonds, so a formally empty shell has one too.", "Energies are from the Fermi level, and states are counted down to −12 eV, or −17 for La 5d. A shell may have gaps between its marks, so its centre is a mean and needn't be a level. Weight in a distant band can pull a mark far out, and the centre too.", "Densities of states are of both spins, and are converged to about 5%, except beside narrow peaks and in dips. Those at the Fermi level are averaged over about 0.1 eV, so beside a steep edge they take in its tail.", "The rest of the states lies in shells that aren't named, such as most elements' outer s, or in no orbital, as between the atoms. Most metals' empty p shells aren't projected on, so their neighbours' counts and shares take in part of that weight.", "The d shell of La is wide enough to take in part of the neighbours' states, so its weight in the filled states and at the Fermi level can be too high.", "The f shell of La is empty in the free atom, so its count is mixed in from other states, and its weight in the filled states and at the Fermi level depends much on the projection.", "The remaining notes are on the crystal's structure and ground state.", "r²SCAN can give a metal moments that are too large, or that the real one lacks, and can choose the wrong order.", "r²SCAN's large moments on Mn made several metals' volumes over 5% too large in our tests."], "caution": "The crystal's structure or ground state is in some doubt; see the notes after the results.", "structure": {"cell": {"a": 6.021, "b": 5.868, "c": 6.826}, "sites": [["La", "4e", 0, 0.25, 0.6609], ["Mn", "4c", 0.25, 0.25, 0.25], ["Ru", "4a", 0, 0, 0]], "relaxed_in": "r²SCAN", "starting_structure": "a calculated one from the Alexandria database"}, "values": {"filled_shells": {"La 5d": {"electrons_per_atom": 2.5, "centre_eV": -2.27, "lower_mark_eV": -4.1, "upper_mark_eV": -0.5}, "La 4f": {"electrons_per_atom": 0.2, "centre_eV": -1.6, "lower_mark_eV": -3.3, "upper_mark_eV": -0.3}, "Mn 3d": {"electrons_per_atom": 5.4, "centre_eV": -3.21, "lower_mark_eV": -4.0, "upper_mark_eV": -1.2}, "Ru 4d": {"electrons_per_atom": 7.4, "centre_eV": -1.97, "lower_mark_eV": -3.7, "upper_mark_eV": -0.7}}, "states_at_the_fermi_level_per_eV_per_atom": 0.68, "mean_states_per_eV_per_atom_in_ranges_from_the_fermi_level": {"−1.5 to 0 eV": 1.0, "−0.3 to 0 eV": 0.76, "0 to 0.3 eV": 0.57, "0 to 1.5 eV": 0.88}, "shares_at_the_fermi_level_percent": {"Ru 4d": 30, "La 5d": 24, "Mn 3d": 22, "La 4f": 4, "the rest": 21}, "states_at_the_fermi_level_per_eV_per_atom_of_its_element": {"La 5d": 0.48, "La 4f": 0.087, "Mn 3d": 0.44, "Ru 4d": 0.61}}, "ground_state": {"method": "r²SCAN", "program": "our DFT code", "energy_above_hull_meV_per_atom": 72, "magnetic_order": "antiferromagnetic", "kind_of_order_is_decided_in_this_method": false}, "notes_on_the_results": {"notes": ["Within 1.5 eV of the Fermi level the density of states, per eV and atom and averaged over about 0.1 eV, is highest (1.63) at the lower end of that range. Within 1.5 eV of the Fermi level it is lowest (0.54) at +0.15 eV.", "The remaining notes are on the crystal's structure and ground state.", "The magnetic order is undecided, since the lowest states are too close to rank with confidence."]}, "run_times": {"this_property": ["Our DFT code, r²SCAN single point with density of states (6 atoms, 9×9×9 k-mesh, 16×16×16 k-mesh for the density of states, spin-polarised): 70 s on 16 vCPUs (AMD EPYC)."]}}